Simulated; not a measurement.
{"formula": "Mg2Mo3O8", "space_group": "P6_3mc", "property": "point defect", "of": {"defect": "Mo vacancy"}, "method": {"name": "r²SCAN supercell at one k-point, searched from several starting structures in PBEsol, corrected for its size, and set against HSE06's band edges", "program": "VASP 6.6.1, with our DFT code for the band edges and the permittivity, and pydefect 0.10.1 for the correction"}, "notes": ["Charges from +2 to −4 were calculated, in a supercell of 78 atoms whose images lie 10.0 Å apart. There, at one mean-value k-point, away from Γ, VASP relaxed 36 defect structures with PBEsol, and then, with r²SCAN, the best at each charge that the defect held. A relaxation stops, often at its first step in the second functional, once it is predicted to gain under 4 meV more in the first or 8 meV in the second, and that gain is counted. One that runs out of steps may have up to 50 meV left. The size correction (after Kumagai and Oba) uses a static permittivity of 7 to 21 by axis.", "At a charge of −2 or above, the vacancy's holes can bond the anions around it in many ways. So further starting structures brought those anions together, or moved one towards the empty site. The most promising new structures, if any, were also relaxed in r²SCAN, and count where it finds them clearly lower. A still lower one isn't ruled out.", "O₂ is taken as no richer than at 1000 K and 1 bar, and all else is at 0 K.", "The remaining notes are on the crystal's structure and ground state.", "A real form can lie above another if it is made at high pressure or temperature. DFT can also misrank two forms, as r²SCAN puts rutile above anatase, and hcp Co above bcc."], "caution": "Some of these results are doubtful; see the notes after them.", "values": {"host_band_gap_eV": 1.9, "stable_charges": [0], "further_charges_may_be_stable": true, "transition_levels": [], "formation_energy_with_fermi_level_at_valence_band_top_eV": {"0": 2.7}, "formation_energy_with_fermi_level_in_mid_gap_eV": null, "growth_for_these_energies": {"favours_the_defect": "most", "chemical_potentials_from_elements_at_0_K_eV": {"Mo": -0.98}, "in_equilibrium_with": ["solid MgO from the Materials Project", "solid MoO₂ from the Materials Project", "solid MgMoO₄ from the Materials Project"]}, "opposite_growth": {"chemical_potentials_from_elements_at_0_K_eV": {"Mo": -0.49}, "in_equilibrium_with": ["solid MgO from the Materials Project", "solid MoO₂ from the Materials Project", "solid Mg₃Mo₃O₈ from our own calculations"], "adds_to_formation_energy_eV": 0.48}}, "structure": {"cell": {"a": 5.752, "c": 10.338}, "sites": [["Mg", "2b", "1/3", "2/3", 0], ["Mg", "2b", "1/3", "2/3", 0.3947], ["Mo", "6c", 0.1826, 0.8174, 0.6799], ["O", "2a", 0, 0, 0.0836], ["O", "2b", "1/3", "2/3", 0.8172], ["O", "6c", 0.1688, 0.8312, 0.2729], ["O", "6c", 0.4836, 0.5164, 0.5492]], "relaxed_in": "r²SCAN", "starting_structure": "a calculated one from the Materials Project"}, "ground_state": {"method": "r²SCAN", "program": "our DFT code", "energy_above_hull_meV_per_atom": 59, "magnetic_order": "none"}, "notes_on_the_results": {"notes": ["Aligned by the mean electrostatic potential, HSE06's valence-band top lies 0.53 eV below r²SCAN's, and its conduction-band bottom 0.33 eV above r²SCAN's, whose gap is 1.05 eV with the supercell's settings. Unless it is said below, a deep level stays put while those edges move, so its depth changes by that edge's shift.", "At a charge of 0, its 6 nearest O (at first 2.00 to 2.07 Å away) move by up to 0.3 Å outwards and 0.1 Å inwards. At a charge of +1, with one unpaired electron and 67% of the atoms' spin on two Mo, its 6 nearest O (at first 2.00 to 2.07 Å away) move by up to 0.2 Å outwards and 0.1 Å inwards.", "These energies put the crystal 2 meV per atom above its competing phases of other formulas, which is within the functional's error, so it is taken as level with them, which narrows the chemical potentials' range or fixes them.", "The following capture's numbers are only for information, and aren't settled, since the energy of one of its two charges isn't. At a charge of 0 the defect can capture a hole from the valence-band top, which frees 0.98 eV. Its luminescence isn't settled, since with the atoms held the charge of +1 didn't stay on the defect, so these numbers are only for information. The atoms then move, by 1.8 amu^½ Å in mass-weighted distance, and give 0.42 eV to phonons, so the emission peaks at 0.56 eV. Of that relaxation, 0.05 eV is the correction for the cell's size, mostly for the ions' polarisation beyond it. The motion and its forces are only those within the cell. By the forces that set off that motion, the phonons' mean energy is 47 meV, and so the Huang–Rhys factor is 9.0. That makes the band 0.33 eV wide at half its height in the cold, and 0.39 eV at 300 K. The two states' parabolas cross 0.18 eV up, which is the classical barrier to capture without light. Any error in HSE06's gap passes into these energies.", "At a charge of +1, but for the move of the valence-band top to HSE06's, holes are bound hardly more deeply than in the perfect crystal, if at all, and may lie on the host. So that charge isn't counted. With the Fermi level at the conduction-band bottom, Mg on Mo's site and a distant vacancy of Mg together cost 1.1 eV less, so there this vacancy may turn into such a pair. Whether a charge more positive than 0 is stable isn't known, since that turns on an energy that this method can't give.", "These numbers aren't settled, and are only for information. With the Fermi level at the valence-band top, the formation energy came out at 1.72 eV at a charge of +1. Counted from the valence-band top, the runs put the level (+1/0) at 0.98 eV. In mid-gap the formation energy came out at 2.67 eV.", "The remaining notes are on the crystal's structure and ground state.", "The crystal lies 59 meV per atom above another structure of this formula, one from our own calculations in space group P6_3mc too but with its atoms arranged differently.", "At its size, the gap in r²SCAN is typically 20 to 40% too narrow, by our tests, and can be under half the real one."], "on_the_method": {"known_error": "This sort of defect wasn't checked systematically, but donors' levels deeper than 0.1 eV were 0.4 eV from measured ones on average, and anion vacancies' 0.6 eV; formation energies were 0.5 eV off for Schottky and Frenkel pairs, nearly all in halides, and a like calculation of neutral oxygen vacancies was 0.8 eV off."}}, "run_times": {"this_property": ["Our DFT code, r²SCAN single point (26 atoms, 48 k-points): 7 s on 4 vCPUs (AMD EPYC).", "Our DFT code, HSE06 single point with band energies (26 atoms, 75 k-points, bands at 2 k-points): 2.0 min on 16 vCPUs (AMD EPYC).", "Our DFT code, r²SCAN single point with band energies (26 atoms, 75 k-points, bands at 4 k-points): 11 s on 4 vCPUs (AMD EPYC).", "Our DFT code, r²SCAN DFPT Γ-point phonons, permittivity and Born charges with their ground state (26 atoms, 108 k-points, further k-points of its own for the field's response): 1.9 min on 16 vCPUs (AMD EPYC).", "pydefect, finite-size charge corrections, 32 runs: 2 to 6 s each on 4 vCPUs (AMD EPYC), summing to 95 s.", "Its runs, timed or not, include those on the perfect crystal, and any on an element, but not those behind its hull of competing phases."]}}